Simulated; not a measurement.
{"formula": "Bi3CuO6", "space_group": "P2_1", "property": "orbital make-up of the electronic states", "method": {"name": "r²SCAN+U (U = 3 eV on Cu), with Löwdin's projections of the states", "program": "our DFT code", "known_error": "In our tests on eleven compounds of Cr to Ni, VASP's U, which acts on other orbitals than our DFT code's, gave the d states 1 to 9 points more of the valence edge, in one made the lowest empty state another band's, and moved the d states' centre up by up to 0.4 eV and the anion's p down by up to 0.6 in the five where those were compared, while another choice of orbitals often changes a share by 10 to 60% of itself."}, "notes": ["Our DFT code projects the states on free atoms' orbitals, made orthogonal by Löwdin's method, and our own script averages over energy, so counts and shares are approximate.", "A shell's centre is the mean energy of the middle 80% of its filled states, over all its element's atoms, and its marks are the means around their 10% and 90% points. Its count includes its share of the bonds, so a formally empty shell has one too.", "What a shell has below the lowest energy that is counted, as in the 2s bands of N, O and F, is left out, so its count can be short.", "Energies are from the valence-band top, and states are counted down to −12 eV, or −17 for Bi 6s. A shell may have gaps between its marks, so its centre is a mean and needn't be a level. Weight in a distant band can pull a mark far out, and the centre too.", "The U lowers the filled states of the shell that it acts on and raises the empty ones, so these figures depend on its size.", "The shares of the highest filled and the lowest empty state are means over any states that are degenerate with them. Those within 0.3 eV can differ, since a flatter band nearby can outweigh that state.", "The rest of the states lies in shells that aren't named, such as most elements' outer s, or in no orbital, as between the atoms. Most metals' empty p shells aren't projected on, so their neighbours' counts and shares take in part of that weight.", "These states are calculated without spin–orbit coupling, which would split Bi 6p.", "The remaining notes are on the crystal's structure and ground state.", "In our tests on ten oxides and oxychlorides of divalent Cu, the gap in r²SCAN with a U missed measured ones by 0.4 eV on average, and was from 1.0 too narrow to 0.4 too wide.", "r²SCAN+U can choose the wrong magnetic order, or give one to a crystal that really has none.", "Where Cu is beyond divalent, the gap and the moments can be false: r²SCAN with a U gave both to LaCuO₃, whose films are paramagnetic metals (Wang et al., arXiv:2504.07369, 2025).", "With a U, an order of the d orbitals can distort a crystal far more than it really does."], "caution": "The crystal's structure or ground state is in some doubt; see the notes after the results.", "values": {"filled_shells": {"Bi 6s": {"electrons_per_atom": 1.7, "centre_eV": -8.86, "lower_mark_eV": -10.8, "upper_mark_eV": -1.2}, "Bi 6p": {"electrons_per_atom": 1.3, "centre_eV": -4.36, "lower_mark_eV": -5.9, "upper_mark_eV": -2.1}, "Cu 3d": {"electrons_per_atom": 9.3, "centre_eV": -4.21, "lower_mark_eV": -6.0, "upper_mark_eV": -2.4}, "O 2p": {"electrons_per_atom": 5.0, "centre_eV": -3.28, "lower_mark_eV": -6.4, "upper_mark_eV": -1.3}}, "shares_within_0.3_eV_of_the_valence_band_top_percent": {"O 2p": 66, "Bi 6s": 20, "Cu 3d": 7, "Bi 6p": 3, "the rest": 4}, "shares_within_0.3_eV_of_the_conduction_band_bottom_percent": {"O 2p": 65, "Bi 6s": 22, "Cu 3d": 4, "Bi 6p": 4, "the rest": 4}, "shares_of_the_highest_filled_state_percent": {"O 2p": 64, "Bi 6s": 21, "Cu 3d": 8, "Bi 6p": 4, "the rest": 4}, "shares_of_the_lowest_empty_state_percent": {"O 2p": 63, "Bi 6s": 21, "Cu 3d": 8, "Bi 6p": 4, "the rest": 4}}, "structure": {"cell": {"a": 7.266, "b": 5.637, "c": 7.648, "beta": 104.52}, "sites": [["Bi", "2a", 0.087, 0, 0.3906], ["Bi", "2a", 0.18, 0.9121, 0.9458], ["Bi", "2a", 0.4107, 0.4961, 0.6505], ["Cu", "2a", 0.4284, 0.4715, 0.1435], ["O", "2a", 0.0213, 0.5886, 0.9237], ["O", "2a", 0.1541, 0.7319, 0.6171], ["O", "2a", 0.1673, 0.2595, 0.6542], ["O", "2a", 0.334, 0.7688, 0.2132], ["O", "2a", 0.4327, 0.3294, 0.3792], ["O", "2a", 0.4786, 0.658, 0.9284]], "relaxed_in": "r²SCAN+U (U = 3 eV on Cu)", "starting_structure": "a calculated one from the Alexandria database"}, "ground_state": {"method": "r²SCAN+U", "program": "our DFT code", "energy_above_hull_meV_per_atom": 114, "magnetic_order": "antiferromagnetic"}, "notes_on_the_results": {"notes": ["The remaining notes are on the crystal's structure and ground state.", "The crystal's relaxation began in space group Cmc2_1 with 20 atoms in the primitive cell, and didn't keep that symmetry.", "The pattern of the opposed spins is in doubt, since the order that was lowest in rougher runs seems to lack a change of structure by which the ground state gained.", "Against the structure on which the magnetic orders were first compared, the lowest one's relaxation strains the crystal by up to 2.7% and shifts atoms by up to 0.87 Å.", "The electrons with a U may settle in several states, and this is the lowest that a search found in this cell.", "The ground state's band edges weren't searched for again with spin–orbit coupling, so its gap with that may be too wide."]}, "run_times": {"this_property": ["Our DFT code, r²SCAN+U single point with density of states (40 atoms, 60 k-points, 320-point k-mesh for the density of states, spin-polarised): 14 min on 16 vCPUs (Intel Xeon)."]}}